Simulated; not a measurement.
{"reaction": "Co(Me-amd)2 → Co(Me-amd) + Me-amd", "what": "Loss of Me-amd from bis(N,N'-dimethylacetamidinato)cobalt as a radical, in the gas", "ligands": {"Me-amd": "N,N'-dimethylacetamidinato"}, "about": "Each species is calculated as one uncharged molecule in vacuum, in its lowest form found, whatever its form in a real solid, liquid or vapour. Molecules are chosen to fill series, and some have never been made.", "series": ["Loss of Me-amd from M(Me-amd)2 as a radical, in the gas", "Loss of X from CoX2 as a radical, in the gas"], "method": {"program": "The DFT code, in Gaussian basis sets, with all electrons and scalar relativity (X2C).", "structures": "Shapes, conformers and spins were searched with the learned potential OrbMol-v2. The lowest few of each spin were then relaxed in PBE0-D3(BJ), which also gave the harmonic vibrations. That used x2c-TZVPPall on C and H, and the energies' basis on other atoms.", "energies": "Single points on those structures, each with a search for lower electronic states, in x2c-TZVPPall (quadruple zeta from K on) with added diffuse functions, and with no counterpoise correction. Open shells are unrestricted, and so is a singlet where that lowers it. Each species has the spin that is lowest in ωB97M-V, which is the main method. ωB97M(2) is a double hybrid. Its second-order term can fail badly for a partly filled d shell, above all in the first row.", "thermal_terms": "An ideal gas at 1 bar, of rigid rotors with PBE0-D3(BJ)'s unscaled harmonic vibrations. The entropy of modes under about 100 cm⁻¹ is damped by Grimme's formula. Only one conformer counts, so entropies and free energies of floppy molecules are rough. All the methods share these terms, and the spin–orbit shift.", "charges_and_bond_orders": "Intrinsic charges and spin populations come from the DFT code's own form of intrinsic atomic orbitals, and bond orders are Wiberg–Mayer indices in similar orbitals.", "spin_orbit_coupling": "Only degenerate radicals' first-order lowering is counted, from their PBE0 orbitals, or for a free atom from the DFT code's built-in PBE atom."}, "check_against_measurements": "This reaction counts as unchecked, as the check had too few cases like it. On 30 measured transition metals' bond enthalpies (nearly all to F, Cl or methyl, and none of them to Zr or Hf), ωB97M-V is off by a mean of 18 kJ/mol (4.8%), and passes the marks that were set beforehand.", "check_of_the_search": "Of 139 random reactions that were searched again, with 2.5 times the effort and other random starts, 0 of 263 species and 2 of 32 saddles came out over 4 kJ/mol lower. The largest fall in a barrier was 41 kJ/mol (13%). The reaction enthalpies moved by a mean of 0.1 kJ/mol (0.04%). That leaves out 1 whose repeat hadn't ended.", "doubts": ["Some of these results are doubtful; see the notes after them."], "products_less_reactants": {"enthalpy_at_298_K_kJ_per_mol": {"ωB97M-V": 395.8, "PBE0-D3(BJ)": 393.0, "r²SCAN-D4": 382.7, "ωB97M(2)": 389.3}, "agreement": "The 4 values agree on its sign. They span 13 kJ/mol, or 3% of ωB97M-V's.", "no_value": {"CCSD(T)": "A run failed, or lacked memory."}, "its_parts_kJ_per_mol": {"ωB97M-V electronic energy": 407.0, "spin–orbit shift": 0.0, "PBE0-D3(BJ) zero-point energy": -9.8, "heating to 298 K": -1.4}, "PBE0-D3(BJ)_entropy_at_298_K_J_per_mol_K": 191, "ωB97M-V_Gibbs_energy_at_1_bar_kJ_per_mol": {"298 K": 339, "500 K": 297, "700 K": 256}, "D3(BJ)_dispersion's_part_of_PBE0's_value_kJ_per_mol": 11.8}, "the_broken_bond_in_PBE0-D3(BJ)": {"ligand": "Me-amd", "binds": "by 2 of its 2 possible donor atoms", "distances_Å": {"Co–N": [2.016, 2.02]}, "sum_of_those_bonds'_orders": 0.68, "ligand's_intrinsic_charge_e": -0.6, "ligand's_Bader_charge_e": -0.62, "electronic_energy_to_part_the_unrelaxed_fragments_kJ_per_mol": 432, "their_relaxation_afterwards_kJ_per_mol": {"the rest": -3, "the ligand": -26}}, "ceilings_on_the_rate": {"method": "A rough ceiling, as no path was searched: the equilibrium constant, times the rate at which the two products would rejoin if every collision of hard spheres 5 Å across did so, and at most kT/h. A barrier to rejoining, a change of spin or the need to line up makes the real rate lower, perhaps by powers of ten. It's the forward rate alone, in the high-pressure limit, so a small molecule at a reactor's pressure can be far slower, and a surface far faster. The rates aren't checked against measurements, and an error of 10 kJ/mol changes one 8-fold at 300 °C. The methods share their entropies, whose error can be tenfold too, and isn't in the spread.", "200 °C": {"log10_of_the_rate_per_s": {"ωB97M-V": -23.7, "PBE0-D3(BJ)": -23.4, "r²SCAN-D4": -22.3, "ωB97M(2)": -23.0}, "spread_across_methods_in_powers_of_ten": 1.4, "in_ωB97M-V": {"set_by": "the products' parting", "ΔH_kJ_per_mol": 394, "log10_of_the_prefactor_of_exp(−ΔH/RT)_per_s": 19.8}}, "300 °C": {"log10_of_the_rate_per_s": {"ωB97M-V": -16.0, "PBE0-D3(BJ)": -15.8, "r²SCAN-D4": -14.8, "ωB97M(2)": -15.4}, "spread_across_methods_in_powers_of_ten": 1.2, "in_ωB97M-V": {"set_by": "the products' parting", "ΔH_kJ_per_mol": 393, "log10_of_the_prefactor_of_exp(−ΔH/RT)_per_s": 19.8}}, "400 °C": {"log10_of_the_rate_per_s": {"ωB97M-V": -10.6, "PBE0-D3(BJ)": -10.4, "r²SCAN-D4": -9.6, "ωB97M(2)": -10.1}, "spread_across_methods_in_powers_of_ten": 1.0, "in_ωB97M-V": {"set_by": "the products' parting", "ΔH_kJ_per_mol": 392, "log10_of_the_prefactor_of_exp(−ΔH/RT)_per_s": 19.7}}}, "species": [{"species": "Co(Me-amd)2", "name": "bis(N,N'-dimethylacetamidinato)cobalt", "formula": "C8H18CoN4", "spin": "quartet", "⟨S²⟩_in_ωB97M-V": 3.759, "spins_tried": ["doublet", "quartet"], "electronic_energies_of_other_low_spins_over_this_one_kJ_per_mol": {"doublet": {"ωB97M-V": 27.8, "PBE0-D3(BJ)": 25.1, "r²SCAN-D4": -1.1, "ωB97M(2)": -19.8}}, "starts_relaxed": {"by the learned potential": 66, "by DFT, until clearly higher": 2}, "in_PBE0-D3(BJ)": {"bonds_to_the_centre": [{"ligand": "Me-amd", "count": 2, "binds": "by 2 of its 2 possible donor atoms", "distances_Å": {"Co–N": [2.016, 2.02]}, "sum_of_those_bonds'_orders": 0.68, "ligand's_intrinsic_charge_e": -0.6}], "angles_degrees": {"N–Co–N": [66, 135]}, "centre's_charge_e": {"intrinsic": 1.2, "Bader": 1.23}, "centre's_intrinsic_spin_population": 2.67, "dipole_moment_D": 0.02, "highest_filled_level_eV": -5.33, "orbital_gap_eV": 5.08, "zero_point_energy_kJ_per_mol": 685.8, "entropy_at_298_K_J_per_mol_K": 580, "strongest_harmonic_infrared_bands_[cm⁻¹,km/mol]": [[1264, 220], [1433, 277], [1563, 159], [1595, 898], [2981, 472]], "atoms_Å": "Co 0.000 0.000 0.000; C -2.025 -2.616 -0.025; N -1.488 -1.327 0.297; C -2.091 -0.501 1.137; C -3.378 -0.836 1.820; N -1.423 0.629 1.288; C -1.860 1.694 2.143; H -2.110 -3.274 0.851; H -3.018 -2.562 -0.490; H -1.363 -3.111 -0.735; H -3.708 -0.041 2.485; H -4.158 -1.019 1.078; H -3.267 -1.756 2.398; H -1.930 1.396 3.197; H -2.833 2.108 1.849; H -1.137 2.509 2.089; C 3.166 -0.510 0.799; N 2.017 -0.090 0.051; C 2.096 0.504 -1.128; C 3.368 0.823 -1.845; N 0.901 0.792 -1.620; C 0.733 1.438 -2.887; H 3.826 0.323 1.073; H 3.773 -1.256 0.270; H 2.832 -0.971 1.728; H 3.419 1.893 -2.058; H 4.245 0.536 -1.270; H 3.393 0.306 -2.807; H -0.331 1.565 -3.086; H 1.152 0.859 -3.721; H 1.190 2.437 -2.922"}}, {"species": "Co(Me-amd)", "name": "(N,N'-dimethylacetamidinato)cobalt", "formula": "C4H9CoN2", "spin": "triplet", "⟨S²⟩_in_ωB97M-V": 2.125, "spins_tried": ["singlet", "triplet", "quintet"], "electronic_energies_of_other_low_spins_over_this_one_kJ_per_mol": {"quintet": {"ωB97M-V": 21.1, "PBE0-D3(BJ)": 1.8, "r²SCAN-D4": 10.5, "ωB97M(2)": 28.8}, "broken-symmetry singlet (a mixture of spins, with ⟨S²⟩ = 0.94 in ωB97M-V)": {"ωB97M-V": 64.5, "PBE0-D3(BJ)": 60.6, "r²SCAN-D4": 59.5, "ωB97M(2)": 50.6}}, "starts_relaxed": {"by the learned potential": 58, "by DFT, until clearly higher": 3}, "in_PBE0-D3(BJ)": {"bonds_to_the_centre": [{"ligand": "Me-amd", "count": 1, "binds": "by 2 of its 2 possible donor atoms", "distances_Å": {"Co–N": [1.951, 2.009]}, "sum_of_those_bonds'_orders": 0.82, "ligand's_intrinsic_charge_e": -0.55}], "angles_degrees": {"N–Co–N": [68]}, "centre's_charge_e": {"intrinsic": 0.55, "Bader": 0.59}, "centre's_intrinsic_spin_population": 1.9, "dipole_moment_D": 0.3, "highest_filled_level_eV": -4.31, "orbital_gap_eV": 2.72, "zero_point_energy_kJ_per_mol": 341.9, "entropy_at_298_K_J_per_mol_K": 410, "strongest_harmonic_infrared_bands_[cm⁻¹,km/mol]": [[1246, 59], [1430, 154], [1534, 123], [1590, 365], [2981, 263]], "atoms_Å": "Co 0.000 0.000 0.000; C -1.940 -2.594 0.720; N -1.243 -1.579 -0.017; C -1.332 -1.450 -1.325; C -2.154 -2.328 -2.216; N -0.606 -0.442 -1.802; C -0.566 -0.131 -3.201; H -1.642 -3.611 0.436; H -1.713 -2.481 1.780; H -3.031 -2.526 0.617; H -2.885 -1.726 -2.762; H -2.682 -3.097 -1.657; H -1.516 -2.809 -2.961; H -0.168 -0.953 -3.810; H -1.553 0.130 -3.608; H 0.083 0.729 -3.358"}}, {"species": "Me-amd", "name": "the neutral radical of the N,N'-dimethylacetamidinato ligand", "formula": "C4H9N2", "smiles": "C[N]C(C)=NC", "spin": "doublet", "⟨S²⟩_in_ωB97M-V": 0.786}], "notes_on_the_results": {"doubts": ["The methods disagree on the spin of Co(Me-amd)2: the doublet is lower in r²SCAN-D4 and ωB97M(2). Every value is for the quartet."]}, "run_times": ["search over shapes, conformers and spins, with the learned potential OrbMol-v2, 3 runs (15 to 31 atoms): 58 to 495 s each on 4 vCPUs (AMD EPYC).", "PBE0-D3(BJ) relaxations and vibrations, in the DFT code (31 atoms): 2,535 s on 16 vCPUs (AMD EPYC).", "single points in four functionals, with PBE0's charges and bond orders, in the DFT code, 2 runs (31 atoms): 541 to 953 s each on 16 vCPUs (AMD EPYC).", "PBE0-D3(BJ) relaxations and vibrations, in the DFT code (16 atoms): 1,081 s on 8 vCPUs (AMD EPYC).", "single points in four functionals, with PBE0's charges and bond orders, in the DFT code, 3 runs (16 atoms): 650 to 715 s each on 8 vCPUs (AMD EPYC).", "PBE0-D3(BJ) relaxations and vibrations, in the DFT code (15 atoms): 69 s on 4 vCPUs (AMD EPYC).", "single points in four functionals, with PBE0's charges and bond orders, in the DFT code (15 atoms): 68 s on 4 vCPUs (AMD EPYC).", "CCSD(T), not tried on CPUs once it had given no value on a GPU: 3 s on 4 vCPUs (AMD EPYC).", "CCSD(T) in a triple-zeta basis, and MP2 in a quadruple-zeta one, in the DFT code, in which at least one calculation stopped for want of memory (16 atoms): 1,309 s on 16 vCPUs (AMD EPYC).", "CCSD(T) in a triple-zeta basis, and MP2 in a quadruple-zeta one, in the DFT code (16 atoms): 5,528 s on 32 vCPUs (AMD EPYC).", "CCSD(T) in a triple-zeta basis, and MP2 in a quadruple-zeta one, in the DFT code, 2 runs (15 atoms): 464 to 522 s each on 16 vCPUs (AMD EPYC).", "PBE0-D3(BJ) single points of the two unrelaxed fragments, in the DFT code (16 atoms): 46 s on 8 vCPUs (AMD EPYC)."]}